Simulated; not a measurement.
{"formula": "La4GeBi2Se", "space_group": "P2/m", "property": "orbital make-up of the electronic states", "method": {"name": "r²SCAN+rVV10, with Löwdin's projections of the states", "program": "our DFT code", "known_error": "In our tests on 61 crystals, our DFT code and VASP agreed within 0.05 eV on a centre and 1 point on a share nine times in ten, but another choice of orbitals often changes a share by 10 to 60% of itself, and typically moves a centre by 0.1 eV, or by 0.3 for an early metal's d and 0.7 for a metal's p."}, "notes": ["Our DFT code projects the states on free atoms' orbitals, made orthogonal by Löwdin's method, and our own script averages over energy, so counts and shares are approximate.", "A shell's centre is the mean energy of the middle 80% of its filled states, over all its element's atoms, and its marks are the means around their 10% and 90% points. Its count includes its share of the bonds, so a formally empty shell has one too.", "Energies are from the Fermi level, and states are counted down to −12 eV, or −17 for La 5d, Ge 4s, Ge 4p, Bi 6s, Bi 6p and Se 4p. A shell may have gaps between its marks, so its centre is a mean and needn't be a level. Weight in a distant band can pull a mark far out, and the centre too.", "Densities of states are of both spins, and are converged to about 5%, except beside narrow peaks and in dips. Those at the Fermi level are averaged over about 0.1 eV, so beside a steep edge they take in its tail.", "The rest of the states lies in shells that aren't named, such as most elements' outer s, or in no orbital, as between the atoms. Most metals' empty p shells aren't projected on, so their neighbours' counts and shares take in part of that weight.", "The d shell of La is wide enough to take in part of the neighbours' states, so its weight in the filled states and at the Fermi level can be too high.", "The f shell of La is empty in the free atom, so its count is mixed in from other states, and its weight in the filled states and at the Fermi level depends much on the projection.", "These states are calculated without spin–orbit coupling, which would split Bi 6p and Se 4p."], "values": {"filled_shells": {"La 5d": {"electrons_per_atom": 2.0, "centre_eV": null, "lower_mark_eV": null, "upper_mark_eV": -0.6}, "La 4f": {"electrons_per_atom": 0.1, "centre_eV": -1.3, "lower_mark_eV": -4.1, "upper_mark_eV": -0.3}, "Ge 4s": {"electrons_per_atom": 1.4, "centre_eV": -7.29, "lower_mark_eV": -7.4, "upper_mark_eV": -6.9}, "Ge 4p": {"electrons_per_atom": 3.1, "centre_eV": -1.01, "lower_mark_eV": -2.1, "upper_mark_eV": -0.5}, "Bi 6s": {"electrons_per_atom": 1.6, "centre_eV": -10.23, "lower_mark_eV": -10.4, "upper_mark_eV": -10.1}, "Bi 6p": {"electrons_per_atom": 3.7, "centre_eV": -1.7, "lower_mark_eV": -2.6, "upper_mark_eV": -0.8}, "Se 4p": {"electrons_per_atom": 4.6, "centre_eV": -3.77, "lower_mark_eV": -4.1, "upper_mark_eV": -2.8}}, "states_at_the_fermi_level_per_eV_per_atom": 0.13, "mean_states_per_eV_per_atom_in_ranges_from_the_fermi_level": {"−1.5 to 0 eV": 0.79, "−0.3 to 0 eV": 0.18, "0 to 0.3 eV": 0.16, "0 to 1.5 eV": 0.44}, "shares_at_the_fermi_level_percent": {"La 5d": 47, "Ge 4p": 19, "Bi 6p": 19, "La 4f": 10, "Se 4p": 1, "the rest": 3}, "states_at_the_fermi_level_per_eV_per_atom_of_its_element": {"La 5d": 0.12, "La 4f": 0.027, "Ge 4s": 0.001, "Ge 4p": 0.2, "Bi 6s": 0.0, "Bi 6p": 0.098, "Se 4p": 0.011}}, "structure": {"cell": {"a": 7.816, "b": 4.524, "c": 7.871, "beta": 109.31}, "sites": [["La", "2m", 0.2477, 0, 0.7649], ["La", "2n", 0.2401, 0.5, 0.2324], ["Ge", "1a", 0, 0, 0], ["Bi", "1f", 0, 0.5, 0.5], ["Bi", "1g", 0.5, 0, 0.5], ["Se", "1e", 0.5, 0.5, 0]], "relaxed_in": "r²SCAN+rVV10", "starting_structure": "a calculated one from the Alexandria database"}, "ground_state": {"method": "r²SCAN+rVV10", "program": "our DFT code", "energy_above_hull_meV_per_atom": 29, "magnetic_order": "none"}, "notes_on_the_results": {"notes": ["Part of La 5d lies far down, among the s bands, which pull its lower mark down to −7.2 eV, and can pull its centre too, which comes out at −2.04 eV, so neither is given as a value.", "Within 1.5 eV of the Fermi level the density of states, per eV and atom and averaged over about 0.1 eV, is highest (1.25) at −1.20 eV. It stays above half of that from −2.53 to −0.48 eV, which reaches beyond those 1.5 eV. Within 1.5 eV of the Fermi level it is lowest (0.11) at +0.05 eV."]}, "run_times": {"this_property": ["Our DFT code, r²SCAN+rVV10 single point with density of states (8 atoms, 200 k-points, 1,215-point k-mesh for the density of states): 50 s on 16 vCPUs (AMD EPYC)."]}}